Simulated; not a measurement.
{"formula": "Ba5YSe6", "space_group": "C2/m", "property": "relaxed structure and formation energy", "method": {"name": "r²SCAN+rVV10", "program": "dft"}, "notes": ["A learned potential took the relaxation's first steps, and DFT finished it. No distortion of lower symmetry was looked for, except any that an order of spins or orbitals brings, so the crystal may be unstable against one.", "The hull is built from a list of measured and predicted phases of these elements, in the same method. Most of those were relaxed by a learned potential and then loosely by DFT, which in a few left the potential's cell as it was.", "In our tests the cohesive energies of 22 transition metals missed by 0.4 eV per atom on average, and a compound carries its elements' errors in proportion.", "The states at the Fermi level are averaged over about 0.1 eV.", "A label such as Ba1 counts that element's sites, in the structure's order.", "The formation energy is relative to bcc Ba, hcp Y (ferromagnetic in r²SCAN+rVV10, unlike the real metal; the moments lower that metal by about 40 meV per Y atom) and trigonal Se.", "Our list of phases has no other structure of this formula, so none was compared."], "structure": {"cell": {"a": 7.898, "b": 13.648, "c": 7.869, "beta": 109.58}, "sites": [["Ba", "2a", 0, 0, 0], ["Ba", "4g", 0, 0.3284, 0], ["Ba", "4h", 0, 0.1655, 0.5], ["Y", "2d", 0, 0.5, 0.5], ["Se", "4i", 0.2735, 0, 0.7361], ["Se", "8j", 0.2307, 0.3466, 0.7322]], "relaxed_in": "r²SCAN+rVV10", "before_relaxation": {"source": "a calculated one from the Alexandria database", "space_group": "C2/m", "cell": {"a": 7.979, "b": 13.795, "c": 7.958, "beta": 109.6}, "sites": [["Ba", "2a", 0, 0, 0], ["Ba", "4g", 0, 0.3293, 0], ["Ba", "4h", 0, 0.1657, 0.5], ["Y", "2d", 0, 0.5, 0.5], ["Se", "4i", 0.2739, 0, 0.7349], ["Se", "8j", 0.2304, 0.3468, 0.7321]]}}, "values": {"formation_energy_eV_per_atom": -2.31, "energy_above_hull_meV_per_atom": 26, "cohesive_energy_eV_per_atom": 4.95, "band_gap_eV": 0.0, "states_at_fermi_level_per_eV_per_atom": 0.23, "unenhanced_sommerfeld_coefficient_mJ_per_K2_per_mol_of_atoms": 0.54, "density_g_per_cm3": 5.19, "volume_Å3_per_atom": 33.3, "magnetic_order": "none", "dimensions_of_bonding": 3, "is_polar": false, "nearest_neighbours_Å": {"Y–Se": 2.97, "Ba–Se": 3.22}, "neighbours": {"Ba1": "6 Se (4 at 3.22 and 2 at 3.46 Å) [BaSe₆ octahedron, angles 81 to 99°]", "Ba2": "6 Se (2 at 3.22, 2 at 3.24 and 2 at 3.42 Å) [BaSe₆ octahedron, angles 81 to 95°]", "Ba3": "6 Se (2 at 3.24 and 4 at 3.25 Å) [BaSe₆ octahedron, angles 81 to 94°]", "Y": "6 Se (4 at 2.97 and 2 at 2.98 Å) [YSe₆ octahedron]", "Se1": "1 Y at 2.98 Å and 5 Ba (2 at 3.24, 2 at 3.25 and 1 at 3.46 Å)", "Se2": "1 Y at 2.97 Å and 5 Ba at 3.22 to 3.42 Å"}, "lowest_mixture_of_other_formulas": [{"formula": "BaSe", "space_group": "Fm-3m", "share_of_atoms": 0.833, "formation_energy_eV_per_atom": -2.395, "structure_is_from": "the Materials Project"}, {"formula": "YSe", "space_group": "Fm-3m", "share_of_atoms": 0.167, "formation_energy_eV_per_atom": -2.041, "structure_is_from": "the Materials Project"}], "energy_above_that_mixture_meV_per_atom": 26}, "notes_on_the_results": {"notes": ["Through their 6 Se, Ba1 and Ba2 each share edges with 10 Ba and 2 Y, and corners with 4 Ba (Ba–Se–Ba 171°) and 2 Y. Through its 6 Se, Ba3 shares edges with 9 Ba and 3 Y, and corners with 6 Ba (Ba–Se–Ba 171°). Through its 6 Se, Y shares edges with 12 Ba, and corners with 6 Ba.", "The relaxed crystal is itself among the listed phases, one from Alexandria.", "No lower state came from starting with parallel spins.", "Its Fermi level lies about 0.6 eV above a gap of about 2.1 eV, with 1 electron between them for every 12 atoms."], "on_the_method": {"known_error": "On compounds with a large volume per atom in our tests, it missed measured formation enthalpies by 0.06 eV per atom and volumes by 1.7% on average. Its competing phases and elements may have used any of our builds. Put on one zero, their energies agreed within 0.13 meV per atom in nine of ten, but about one magnetic run in fifty ended in another state."}}, "run_times": {"relaxation_and_ground_state": ["The learned potential PET-MAD, first guess at the structure, which DFT may not use (12 atoms): 11 s on 4 vCPUs (Intel Xeon).", "r²SCAN+rVV10 single point (12 atoms, 3×3×3 k-mesh, spin-polarised): 16 s on 4 vCPUs (AMD EPYC).", "r²SCAN+rVV10 single point, 4 runs (12 atoms): from 8 s (100 k-points, light settings) to 16 s (294 k-points) on 16 vCPUs (AMD EPYC), summing to 48 s.", "r²SCAN+rVV10 relaxation (12 atoms, 96 k-points, 5 steps): 19 s on 16 vCPUs (AMD EPYC).", "r²SCAN+rVV10 single point with band energies (12 atoms, 5×5×5 k-mesh, bands at 185 k-points): 18 s on 16 vCPUs (AMD EPYC).", "Together these used 24 vCPU-minutes."]}}